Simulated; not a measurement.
{"formula": "Li3CeBi2", "space_group": "P-3m1", "property": "electronic permittivity and Born charges", "method": {"name": "HSE06 perturbation theory, with the ions held, on the structure from r²SCAN, in its magnetic order and averaged over that order's domains", "program": "dft", "known_error": "In our tests of HSE06 on 15 magnetic insulators, beside four in which it gave no value or didn't finish, the electronic permittivity was typically 6% from the measured one, and no crystal's mean error was much over 10%, except in two compounds of Eu, whose values were 20 and 51% too high."}, "notes": ["The indices and the reflectance, at normal incidence, hold well below the gap and above the vibrations, and the polarisability is by Clausius and Mossotti's relation. A single permittivity is a mean over directions, and the single index and the reflectance follow from the mean electronic permittivity. The principal indices are listed lowest first, and the birefringence is their spread.", "Tensors have x along a and y in the plane of a and b, and a Born tensor is that of the atom at its site's listed position, with a row for each direction of the field. An element's sites are numbered in the structure's order.", "The structure's stability wasn't tested in HSE06.", "The remaining notes are on the crystal's structure and ground state.", "r²SCAN leaves the 4f electron of trivalent Ce at the Fermi level, which can make an insulator a metal. A partly filled 4f shell has several states in r²SCAN, and a calculation can end in one that is up to 0.1 eV per atom above the lowest.", "The ground state's two gaps alone don't show whether spin–orbit coupling has inverted the bands.", "In our tests on intermetallic compounds and pnictides of trivalent Ce, HSE06 narrowed the gap in over a third, and widened it in most others. So the gap in r²SCAN can be too wide as well as too narrow.", "With spin–orbit coupling a gap in r²SCAN is usually too narrow, unless the bands are inverted, so it needn't be nearer the real one than the gap without.", "r²SCAN can choose the wrong magnetic order, or give one to a crystal that really has none."], "caution": "Some of these results are doubtful; see the notes after them.", "structure": {"cell": {"a": 4.716, "c": 7.541}, "sites": [["Li", "1a", 0, 0, 0], ["Li", "2d", "1/3", "2/3", 0.1429], ["Ce", "1b", 0, 0, 0.5], ["Bi", "2d", "1/3", "2/3", 0.754]], "relaxed_in": "r²SCAN", "starting_structure": "a measured one from the Crystallography Open Database"}, "values": {"electronic_permittivity": 14.2, "refractive_index": 3.77, "principal_refractive_indices": [3.767, 3.767, 3.786], "birefringence": 0.019, "reflectance_below_the_gap": 0.338, "electronic_polarisability_Å3_per_formula_unit": 28.3, "electronic_permittivity_tensor": [[14.2, 0, 0], [0, 14.2, 0], [0, 0, 14.3]], "born_charges_e": [{"site": "Li1", "mean": 1.64, "tensor": [[1.54, 0, 0], [0, 1.54, 0], [0, 0, 1.84]]}, {"site": "Li2", "mean": 0.82, "tensor": [[0.68, 0, 0], [0, 0.68, 0], [0, 0, 1.1]]}, {"site": "Ce", "mean": 3.87, "tensor": [[4.32, 0, 0], [0, 4.32, 0], [0, 0, 2.96]]}, {"site": "Bi", "mean": -3.57, "tensor": [[-3.61, 0, 0], [0, -3.61, 0], [0, 0, -3.49]]}]}, "ground_state": {"method": "r²SCAN", "program": "dft", "energy_above_hull_meV_per_atom": 0, "magnetic_order": "antiferromagnetic"}, "notes_on_the_results": {"notes": ["Where the gap without exact exchange is narrow or closed, as it is here, HSE06's electronic permittivity can be far off.", "Spin–orbit coupling more than halves the gap in r²SCAN, so these values, which leave it out, may be far off."]}, "run_times": {"this_property": ["HSE06 single point (12 atoms, 32 k-points, spin-polarised): 6.5 min on 16 vCPUs (AMD EPYC).", "HSE06 DFPT permittivity and Born charges with their ground state (12 atoms, 32 k-points, 600-point non-uniform k-mesh for the field's response in a reduced basis, 12-point k-mesh for the exact exchange in that response, spin-polarised): 1.8 h on 32 vCPUs (Intel Xeon).", "Together these used 58 vCPU-hours."]}}